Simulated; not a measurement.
{"formula": "RbLuTe2", "space_group": "P6_3/mmc", "property": "spin–orbit splittings at the band edges", "method": {"name": "r²SCAN with spin–orbit coupling", "program": "dft", "known_error": "In our tests on 11 semiconductors with no atom heavier than tellurium, r²SCAN's split-off energies were typically 5% under the measured ones (in Carrier and Wei, arXiv:cond-mat/0403409), while its gaps are usually too narrow, and its spin splittings have had only one test against measurement (Sakano et al., arXiv:1205.3005)."}, "notes": ["The bands, and so the gap, were made self-consistent with spin–orbit coupling, with no atom moved.", "The crystal has an inversion, which with time reversal keeps every level twofold, so no band's spins are split.", "The remaining notes are on the crystal's structure and ground state.", "The gap in r²SCAN+rVV10 is typically 20 to 30% too narrow, by our tests.", "With spin–orbit coupling a gap in r²SCAN+rVV10 is usually too narrow, so it needn't be nearer the real one than the gap without."], "values": {"r²SCAN_gap_without_the_coupling_eV": 1.69, "r²SCAN_gap_with_the_coupling_eV": 1.39, "valence_top_at": "Γ", "conduction_bottom_at": "M", "valence_spin_splitting_meV": 0, "valence_spin_splitting_coefficient_α_eV_Å": 0, "conduction_spin_splitting_meV": 0, "conduction_spin_splitting_coefficient_α_eV_Å": 0}, "structure": {"cell": {"a": 4.402, "c": 16.896}, "sites": [["Rb", "2c", "1/3", "2/3", 0.25], ["Lu", "2a", 0, 0, 0], ["Te", "4f", "1/3", "2/3", 0.599]], "relaxed_in": "r²SCAN+rVV10", "starting_structure": "a calculated one from the Alexandria database"}, "ground_state": {"method": "r²SCAN+rVV10", "program": "dft", "energy_above_hull_meV_per_atom": 0, "magnetic_order": "none"}, "notes_on_the_results": {"notes": ["Without the coupling, neither edge is a threefold level that lies clear of the other bands, so no split-off energy is given."]}, "run_times": {"this_property": ["r²SCAN single point, 2 runs (8 atoms): 11 s (50 k-points) and 16 s (243 k-points) on 4 vCPUs (Intel Xeon).", "r²SCAN single point with band energies, 2 runs (8 atoms, 50 k-points): 13 s (bands at 8 k-points) and 18 s (bands at 47 k-points) on 4 vCPUs (Intel Xeon).", "r²SCAN+SOC single point with band energies (8 atoms, 50 k-points, with a search for the band edges over many further k-points): 16 s on 16 vCPUs (Intel Xeon).", "Together these used 8.1 vCPU-minutes."]}}